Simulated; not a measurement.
{"formula": "Sr2Sc2Bi2As", "space_group": "I4/mmm", "property": "electric field gradients and quadrupole couplings", "method": {"name": "r²SCAN+rVV10", "program": "dft", "known_error": "In our tests on 74 crystals, 83 quadrupole couplings of various elements lay typically 10% from the measured ones, and within 25% four times in five, though small ones can be far off."}, "notes": ["The gradients are for atoms at rest. Vzz is the tensor's principal value of largest size. A coupling is the size of eQVzz/h, for the isotope's tabulated quadrupole moment Q (Stone, IAEA, INDC(NDS)-0833, 2021, and for Bi arXiv:2503.19488). The gradients are calculated with harder PAW data than usual, which can change the gradients at elements other than Bi by about a tenth.", "Spin–orbit coupling is left out, which can move the gradients at and beside Bi. In our tests it moved some heavy elements' by next to nothing, and Bi's in Bi₂Se₃ by over half."], "caution": "Some of these results are doubtful; see the notes after them.", "structure": {"cell": {"a": 5.04, "c": 17.101}, "sites": [["Sr", "4e", 0, 0, 0.1746], ["Sc", "4c", 0, 0.5, 0], ["Bi", "4e", 0, 0, 0.3752], ["As", "2a", 0, 0, 0]], "relaxed_in": "r²SCAN+rVV10", "starting_structure": "a calculated one from the Alexandria database"}, "values": {"sites": {"Sr": {"Vzz_1e21_V_per_m2": -6.49, "asymmetry": 0.0, "isotope": "87Sr", "quadrupole_coupling_size_MHz": 47.9, "highest_NQR_line_MHz": 7.98}, "Sc": {"Vzz_1e21_V_per_m2": -8.78, "asymmetry": 0.3, "isotope": "45Sc", "quadrupole_coupling_size_MHz": 46.7, "highest_NQR_line_MHz": 9.92}, "Bi": {"Vzz_1e21_V_per_m2": -8.03, "asymmetry": 0.0, "Vzz_axis": "along c (towards a neighbouring Sr)", "isotope": "209Bi", "quadrupole_coupling_size_MHz": 82.0, "highest_NQR_line_MHz": 13.7}, "As": {"Vzz_1e21_V_per_m2": 6.76, "asymmetry": 0.0, "isotope": "75As", "quadrupole_coupling_size_MHz": 50.8, "highest_NQR_line_MHz": 25.4}}}, "ground_state": {"method": "r²SCAN+rVV10", "program": "dft", "energy_above_hull_meV_per_atom": 82, "magnetic_order": "none"}, "notes_on_the_results": {"notes": ["By Löwdin's projections, Bi's p orbital along the axis of Vzz holds 1.37 electrons, and the two across it 1.33 each on average. These counts move charge from anions to cations, so they compare only between sites with like neighbours, and to about 0.03 electron. In our tests an imbalance of under 0.2 electron followed the gradient poorly.", "At Sr, Sc and As, a coarser mesh of k-points may change the gradient by up to a quarter, or by 0.04 × 10²¹ V/m² where it is small."]}, "run_times": {"this_property": ["r²SCAN+rVV10 single point with electric field gradients, 2 runs (7 atoms, 800 eV cutoff): 19 s (972 k-points) and 40 s (1,944 k-points) on 16 vCPUs (AMD EPYC).", "r²SCAN+rVV10 single point (7 atoms, 392 k-points): 16 s on 4 vCPUs (AMD EPYC).", "Together these used 17 vCPU-minutes."]}}